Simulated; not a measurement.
{"formula": "CaTi4Ir5", "space_group": "P4/mmm", "property": "plasma frequency and Fermi velocity", "method": {"name": "r²SCAN", "program": "The DFT code and BoltzTraP2 26.3.1", "known_error": "In our tests on 28 metals, its plasma frequencies missed the measured ones by 13% in the median and were mostly too high, most of all in the magnets Fe and FeSn, at 1.7 and 2.6 times the measured."}, "notes": ["BoltzTraP2 interpolated the bands from 828 irreducible k-points. The sums over the Fermi surface are at 300 K, without spin–orbit coupling. The plasma frequency is Drude's, unscreened. All electrons are taken to have one mean free path λ, which isn't calculated. Correlations that make electrons heavier are left out."], "structure": {"cell": {"a": 3.005, "c": 17.485}, "sites": [["Ca", "1a", 0, 0, 0], ["Ti", "2g", 0, 0, 0.21], ["Ti", "2g", 0, 0, 0.4037], ["Ir", "1d", 0.5, 0.5, 0.5], ["Ir", "2h", 0.5, 0.5, 0.1283], ["Ir", "2h", 0.5, 0.5, 0.3106]], "relaxed_in": "r²SCAN", "starting_structure": "a calculated one from the Alexandria database"}, "values": {"plasma_frequency_eV": 3.69, "rms_fermi_velocity_1e5_m_per_s": 3.47, "resistivity_times_mean_free_path_1e-16_ohm_m2": 14.8, "lowest_plasma_frequency_eV": 3.44, "highest_plasma_frequency_eV": 3.8, "resistivity_times_mean_free_path_along_best_axis_1e-16_ohm_m2": 14.4, "resistivity_times_mean_free_path_along_worst_axis_1e-16_ohm_m2": 15.6}, "ground_state": {"method": "r²SCAN", "program": "dft", "energy_above_hull_meV_per_atom": 22, "magnetic_order": "none"}, "notes_on_the_results": {"notes": ["The plasma frequency is 3.80 eV in the ab plane and 3.44 along c, with a root mean square of 3.69. On their own k-mesh, these sums have 0.68 states per eV and atom at the Fermi level.", "The resistivity times λ is 14.4 × 10⁻¹⁶ Ω m² in the ab plane and 15.6 along c, with a harmonic mean of 14.8."]}, "run_times": {"this_property": ["r²SCAN single point with band energies (10 atoms, 324 k-points, bands at 63 k-points): 26 s on 4 vCPUs (AMD EPYC).", "r²SCAN single point with band energies, 6 runs (10 atoms, 324 k-points): from 12 s (bands at 155 k-points) to 22 s (bands at 828 k-points) on 16 vCPUs (AMD EPYC), summing to 94 s.", "BoltzTraP2, band interpolation and Boltzmann transport, 4 runs (10 atoms, 13 bands): from 7 s (344 irreducible k-points) to 15 s (828 irreducible k-points) on 4 vCPUs (AMD EPYC), summing to 39 s.", "Together these used 29 vCPU-minutes."]}}